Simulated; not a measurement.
{"material": "amorphous SiO₂/largely crystalline HfO₂ with an oxide layer of 75% Al and 25% Ba", "family": "dipole layers between amorphous silica and largely crystalline hafnia", "design": {"dopant": "Ba", "codopant": "Al", "share": 75}, "added_cations_1e14_per_cm2": {"Al": 5.44, "Ba": 1.81}, "method": "Learned potentials made this structure. NEP89 quenched the two films, and PET-MAD relaxed them, and then, with every mass set to 25 u, melted the middle of the stack at 5000 K, held it at 3200 K for 4.5 ps, cooled it to 1400 K in 9 ps and then to 100 K, and relaxed it. r²SCAN at 500 eV (PAW, Γ point, dipole correction) then relaxed it for up to 12 steps, towards 0.12 eV/Å. Atoms tagged 0 stayed where the potentials put them, and those tagged 2 moved as one body. The undoped stacks' and crystalline oxides' values were calculated beforehand in the DFT code, with the same PAW files. A threshold shift is the vacuum step of a blank, which is the same stack with a layer of HfO₂, less this stack's.", "check_against_measurements": "This method missed its check: for six elements, differences between mean shifts were 0.32 V off, where 0.25 was allowed and predicting no change gives 0.44. That supports a large change's direction, and not its size. The other quantities are unchecked. Measured with Al alone, in other stacks: +40 mV for each 10¹⁴/cm² (Suarez-Segovia et al., IEEE Electron Device Letters), and +0.12 V for 0.56 nm of its oxide (Zheng et al., IEEE Transactions on Electron Devices, 2022). No measured shift was compared for Ba.", "limits": "There is no silicon channel, gate metal or fixed charge, and the layer was put at the interface by hand. The potentials have no explicit long-range electrostatics. PET-MAD's energies favour large dipoles more than r²SCAN's do, so it probably exaggerates differences between layers. The slab's free faces can set its gap. The melt's height is fixed by an assumed volume for each oxide, which the added thickness mostly repeats.", "note": "This is one small glass. Its step scatters from glass to glass by 0.6 to 1.2 V, depending on the layer, so only the mean of many is a prediction. A state's shares are as the DFT code divides it among the atoms, and another division would give other shares.", "zero_of_the_shifts": "The blank only adds HfO₂ to HfO₂, which should shift nothing, yet its vacuum step lies 0.26 ± 0.05 V from that of the stack with no layer, for an unknown cause. So the zero of these shifts is unsure by about that much, and those from the blank were mostly more negative than the measured ones.", "threshold_shift_of_all_cells_V": {"mean": -0.43, "standard_error": 0.08, "cells": 127, "mean_from_the_stack_with_no_layer": -0.165}, "r2SCAN": {"vacuum_step_hafnia_less_silica_eV": -1.573, "slab_gap_eV": 4.111, "highest_filled_state_shares": {"Si": 0.0, "O": 0.95, "Hf": 0.01, "Ba": 0.0, "Al": 0.04}, "lowest_empty_state_shares": {"Si": 0.0, "O": 0.39, "Hf": 0.61, "Ba": 0.0, "Al": 0.0}, "threshold_shift_V": -0.51, "largest_force_left_eV_per_angstrom": 0.076, "dopants": {"Al": {"effective_coordination_number": 3.98, "oxygen_bond_angstrom": 1.776, "share_of_its_oxygens_on_Si": 0.4, "share_of_its_oxygens_on_Hf": 0.5}, "Ba": {"effective_coordination_number": 5.18, "oxygen_bond_angstrom": 2.723, "share_of_its_oxygens_on_Si": 0.42, "share_of_its_oxygens_on_Hf": 0.5}}, "Si_O_Si_bridges": 44, "oxygens_on_one_Si": 8, "O_O_bonds": 0}, "structure_from_the_learned_potentials": {"cell_angstrom": [10.5, 10.5, 29.0], "elements": "Si Si Si O O Si O Si O O O O O Si O Si O Si O O O Si O O Si O O O O O Si Si Si O Si Si O Si O O O O Si O Si O O O O O Si Si O O O Si Si O O O Si O O Si O O O O O O O O Hf O O O Hf O O O O O O O O O O O Hf Hf O O O O Hf O Hf Hf Hf Hf Hf O O O O Hf O Hf O Hf Hf O O O O Hf O O Hf O Hf Hf Hf O O Hf Hf O Hf Hf O O O O Hf O O O O O O O O O Ba O O O Al O Al Ba O Al O O Al O O Al O Al O", "tags": "1000001001111010101000100000111111001100000110100011111111101111011010001222122122122221111112211121212112121222112111222112211122122121112212211111111111111111111", "positions_angstrom": [[4.252, 6.343, 12.002], [4.351, 6.326, 8.945], [2.448, 8.462, 8.097], [2.838, 4.144, 6.256], [7.627, 9.33, 5.399], [5.653, 1.527, 7.846], [5.097, 0.793, 9.18], [7.677, 0.293, 6.093], [6.146, 0.677, 6.526], [0.063, 0.031, 14.446], [5.813, 6.763, 12.045], [3.841, 6.206, 10.455], [4.117, 9.755, 13.944], [7.079, 5.138, 6.199], [8.015, 7.915, 12.34], [1.261, 4.443, 6.506], [1.769, 8.695, 14.906], [0.442, 7.311, 6.447], [4.13, 9.693, 11.114], [1.574, 8.473, 6.713], [0.241, 3.421, 5.705], [9.214, 2.897, 6.021], [8.442, 2.374, 12.211], [8.537, 1.519, 5.362], [8.112, 7.9, 6.029], [5.745, 7.101, 8.787], [7.882, 7.853, 7.65], [10.353, 6.924, 7.898], [9.821, 3.99, 10.424], [1.946, 9.854, 12.531], [0.262, 7.362, 9.443], [9.38, 8.664, 11.878], [7.368, 6.543, 11.702], [0.797, 6.036, 10.171], [7.291, 6.694, 8.639], [4.309, 4.074, 6.935], [7.941, 2.806, 14.764], [7.159, 2.136, 13.41], [3.362, 9.729, 8.444], [4.557, 2.524, 7.247], [8.149, 4.062, 5.637], [8.451, 0.153, 7.511], [8.473, 1.536, 8.379], [9.239, 10.272, 11.92], [3.781, 0.071, 9.775], [7.405, 5.312, 7.79], [1.453, 8.436, 9.358], [3.285, 7.091, 8.011], [7.002, 2.208, 8.449], [9.685, 7.836, 5.594], [3.476, 9.253, 12.56], [9.488, 1.27, 11.386], [9.725, 8.168, 10.386], [3.421, 7.593, 12.614], [0.517, 1.748, 11.667], [2.04, 2.216, 11.202], [4.134, 3.39, 13.301], [9.082, 1.25, 9.838], [2.609, 1.112, 10.163], [4.376, 4.826, 8.369], [0.928, 9.404, 13.712], [7.804, 6.508, 10.13], [3.536, 3.328, 14.797], [0.7, 4.467, 9.733], [0.984, 4.418, 8.126], [1.898, 3.624, 10.426], [5.739, 2.941, 13.161], [9.368, 2.627, 7.619], [10.477, 8.25, 13.014], [7.318, 6.586, 5.464], [1.026, 5.926, 5.868], [5.529, 4.662, 6.009], [1.513, 9.788, 19.298], [3.88, 6.4, 21.815], [6.367, 1.153, 23.574], [3.88, 9.899, 21.817], [6.569, 2.911, 19.487], [6.409, 6.4, 21.618], [1.162, 6.396, 21.638], [5.199, 4.636, 19.993], [6.366, 4.651, 23.572], [3.568, 1.146, 23.635], [5.216, 1.283, 19.913], [8.807, 8.147, 23.638], [1.122, 4.646, 23.595], [6.367, 8.156, 23.568], [9.136, 2.893, 21.823], [7.864, 2.813, 17.758], [6.375, 10.046, 19.564], [3.971, 8.002, 18.083], [5.57, 8.091, 19.899], [0.002, 4.744, 19.956], [9.423, 4.669, 16.226], [6.409, 9.906, 21.614], [2.419, 6.397, 23.218], [8.707, 0.761, 16.451], [1.392, 6.365, 19.494], [9.262, 4.682, 18.202], [10.254, 1.144, 22.118], [9.202, 1.163, 18.467], [7.66, 9.898, 23.202], [2.555, 1.074, 19.194], [1.164, 9.898, 21.637], [5.195, 3.097, 17.986], [2.688, 6.258, 17.822], [2.418, 2.895, 23.218], [7.988, 9.495, 18.566], [10.251, 4.644, 22.12], [7.724, 1.223, 19.797], [7.66, 6.397, 23.205], [2.418, 9.897, 23.218], [9.136, 9.895, 21.821], [0.02, 8.187, 19.834], [2.52, 4.526, 19.746], [6.411, 2.896, 21.615], [1.42, 2.767, 19.475], [9.398, 8.448, 16.103], [10.362, 2.855, 18.236], [7.659, 2.894, 23.204], [3.567, 8.147, 23.634], [4.998, 4.649, 22.099], [3.888, 4.646, 18.302], [6.506, 6.24, 19.511], [1.164, 2.891, 21.636], [3.882, 2.898, 21.819], [9.36, 8.1, 18.067], [4.242, 1.278, 17.742], [4.845, 9.896, 18.291], [4.997, 8.151, 22.096], [4.999, 1.149, 22.098], [2.393, 9.219, 17.538], [1.123, 8.148, 23.595], [8.806, 4.644, 23.636], [0.069, 6.364, 17.933], [10.252, 8.147, 22.12], [7.743, 4.562, 19.644], [2.62, 8.075, 19.77], [0.009, 10.114, 17.798], [1.123, 1.148, 23.595], [8.809, 1.143, 23.637], [0.098, 1.049, 20.001], [9.137, 6.396, 21.826], [3.566, 4.648, 23.633], [3.074, 0.826, 16.09], [0.855, 6.257, 15.273], [7.004, 0.611, 13.664], [10.168, 4.305, 13.496], [5.914, 1.068, 16.563], [2.341, 2.46, 15.784], [4.376, 8.346, 16.167], [7.382, 1.922, 16.264], [6.553, 9.127, 14.963], [0.685, 2.638, 15.455], [9.23, 4.138, 12.063], [3.154, 2.449, 12.367], [7.877, 5.176, 12.305], [3.184, 9.536, 15.612], [2.69, 3.078, 17.507], [5.215, 6.229, 17.985], [9.973, 10.122, 16.018], [4.014, 4.958, 12.802], [9.75, 3.478, 14.974], [8.029, 6.634, 18.275]]}, "structure_after_r2SCAN": {"cell_angstrom": [10.5, 10.5, 29.0], "elements": "Si Si Si O O Si O Si O O O O O Si O Si O Si O O O Si O O Si O O O O O Si Si Si O Si Si O Si O O O O Si O Si O O O O O Si Si O O O Si Si O O O Si O O Si O O O O O O O O Hf O O O Hf O O O O O O O O O O O Hf Hf O O O O Hf O Hf Hf Hf Hf Hf O O O O Hf O Hf O Hf Hf O O O O Hf O O Hf O Hf Hf Hf O O Hf Hf O Hf Hf O O O O Hf O O O O O O O O O Ba O O O Al O Al Ba O Al O O Al O O Al O Al O", "tags": "1000001001111010101000100000111111001100000110100011111111101111011010001222122122122221111112211121212112121222112111222112211122122121112212211111111111111111111", "positions_angstrom": [[4.313, 6.288, 11.991], [4.351, 6.326, 8.945], [2.448, 8.462, 8.097], [2.838, 4.144, 6.256], [7.627, 9.33, 5.399], [5.653, 1.527, 7.846], [5.138, 0.77, 9.171], [7.677, 0.293, 6.093], [6.146, 0.677, 6.526], [0.17, -0.082, 14.264], [5.872, 6.716, 12.068], [3.877, 6.166, 10.456], [4.24, 9.682, 13.836], [7.079, 5.138, 6.199], [8.082, 7.87, 12.324], [1.261, 4.443, 6.506], [1.88, 8.594, 14.753], [0.442, 7.311, 6.447], [4.241, 9.62, 11.037], [1.574, 8.473, 6.713], [0.241, 3.421, 5.705], [9.214, 2.897, 6.021], [8.496, 2.328, 12.102], [8.537, 1.519, 5.362], [8.112, 7.9, 6.029], [5.745, 7.101, 8.787], [7.882, 7.853, 7.65], [10.353, 6.924, 7.898], [9.822, 3.947, 10.336], [2.063, 9.792, 12.396], [0.277, 7.338, 9.429], [9.427, 8.623, 11.802], [7.42, 6.496, 11.699], [0.792, 6.017, 10.186], [7.291, 6.694, 8.639], [4.309, 4.074, 6.935], [8.1, 2.638, 14.62], [7.234, 2.055, 13.28], [3.362, 9.729, 8.444], [4.557, 2.524, 7.247], [8.149, 4.062, 5.637], [8.451, 0.153, 7.511], [8.473, 1.536, 8.379], [9.296, 10.223, 11.87], [3.829, 0.045, 9.759], [7.405, 5.312, 7.79], [1.472, 8.408, 9.37], [3.285, 7.091, 8.011], [7.002, 2.208, 8.449], [9.685, 7.836, 5.594], [3.582, 9.184, 12.472], [9.555, 1.216, 11.332], [9.686, 8.148, 10.294], [3.47, 7.532, 12.578], [0.576, 1.692, 11.627], [2.089, 2.194, 11.179], [4.246, 3.329, 13.233], [9.133, 1.2, 9.796], [2.673, 1.093, 10.153], [4.376, 4.826, 8.369], [1.052, 9.301, 13.553], [7.804, 6.458, 10.124], [3.726, 3.225, 14.747], [0.719, 4.451, 9.722], [0.984, 4.418, 8.126], [1.914, 3.609, 10.422], [5.846, 2.914, 13.045], [9.368, 2.627, 7.619], [10.597, 8.159, 12.841], [7.318, 6.586, 5.464], [1.026, 5.926, 5.868], [5.529, 4.662, 6.009], [1.812, 9.586, 19.077], [4.23, 6.175, 21.576], [6.717, 0.929, 23.335], [4.23, 9.674, 21.578], [6.854, 2.689, 19.249], [6.76, 6.175, 21.378], [1.512, 6.171, 21.399], [5.513, 4.415, 19.749], [6.716, 4.426, 23.333], [3.918, 0.921, 23.396], [5.521, 1.057, 19.676], [9.157, 7.923, 23.399], [1.472, 4.422, 23.356], [6.717, 7.931, 23.328], [9.487, 2.668, 21.584], [8.129, 2.582, 17.556], [6.681, 9.816, 19.327], [4.276, 7.774, 17.843], [5.889, 7.865, 19.669], [0.338, 4.518, 19.72], [9.627, 4.482, 16.034], [6.759, 9.682, 21.374], [2.769, 6.172, 22.979], [8.921, 0.539, 16.265], [1.717, 6.159, 19.256], [9.555, 4.48, 18.003], [10.604, 0.92, 21.879], [9.485, 0.946, 18.259], [8.01, 9.673, 22.963], [2.856, 0.858, 18.992], [1.514, 9.673, 21.398], [5.451, 2.867, 17.756], [2.991, 6.052, 17.599], [2.769, 2.67, 22.978], [8.314, 9.259, 18.389], [10.602, 4.42, 21.881], [8.017, 0.999, 19.584], [8.01, 6.173, 22.966], [2.769, 9.672, 22.979], [9.486, 9.671, 21.582], [0.345, 7.973, 19.605], [2.847, 4.332, 19.536], [6.762, 2.671, 21.376], [1.716, 2.577, 19.235], [9.634, 8.224, 15.891], [10.638, 2.64, 18.018], [8.009, 2.669, 22.965], [3.917, 7.922, 23.395], [5.348, 4.424, 21.86], [4.181, 4.438, 18.067], [6.811, 6.018, 19.276], [1.514, 2.666, 21.397], [4.232, 2.673, 21.58], [9.672, 7.872, 17.848], [4.509, 1.05, 17.536], [5.149, 9.664, 18.054], [5.347, 7.926, 21.857], [5.349, 0.924, 21.859], [2.676, 9.021, 17.316], [1.473, 7.924, 23.356], [9.156, 4.419, 23.397], [0.38, 6.145, 17.698], [10.603, 7.922, 21.881], [8.045, 4.334, 19.425], [2.942, 7.871, 19.528], [0.293, 9.903, 17.561], [1.473, 0.924, 23.356], [9.159, 0.919, 23.398], [0.412, 0.823, 19.764], [9.487, 6.172, 21.587], [3.916, 4.424, 23.394], [3.261, 0.656, 15.935], [0.983, 6.102, 14.969], [7.039, 0.529, 13.45], [10.303, 4.174, 13.336], [6.154, 0.824, 16.346], [2.525, 2.279, 15.64], [4.568, 8.123, 15.918], [7.608, 1.699, 16.088], [6.697, 8.984, 14.728], [0.888, 2.467, 15.239], [9.267, 4.081, 11.974], [3.221, 2.416, 12.328], [7.965, 5.152, 12.316], [3.336, 9.348, 15.486], [2.899, 2.887, 17.347], [5.527, 6.01, 17.747], [10.174, 9.903, 15.829], [4.077, 4.902, 12.778], [9.94, 3.294, 14.795], [8.35, 6.414, 18.085]]}, "run_times": ["melt and quench of 2 cells with the learned potential PET-MAD, 64 runs (163 atoms): 2,420 to 5,878 s each on 4 vCPUs (AMD EPYC, Intel Xeon).", "r²SCAN relaxation, 127 runs (163 atoms): 106 to 1,000 s each on 16 vCPUs (AMD EPYC, Intel Xeon).", "HSE06 single point, 4 runs (163 atoms): 404 to 1,352 s each on 16 vCPUs (AMD EPYC, Intel Xeon)."]}